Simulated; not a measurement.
{"series": "Se atoms through openings in monolayer 1H-MoS₂", "what_changes": "the opening", "about": "These values are gathered from the members' own records, and the series may have further members that aren't given here. A pair of members is compared in the methods that have both. The methods disagree on it if two put it in opposite orders, each by more than any stated margin, and it's otherwise too close to tell if one is within that margin. Signs are counted likewise. A percentage is null where the mean size is within the margin. Agreement between methods doesn't show that they're right.", "quantities": [{"quantity": "the barrier for one neutral atom to pass through, from where it lands on the upper face (0 where it falls into the opening; a low one can hide a deep trap, as it leaves out the energy to get away), in eV", "methods_and_checks": ["Plane-wave PAW DFT in VASP 6.6.1, on a neutral, free-standing sheet. r²SCAN+rVV10 (in TaS₂ and NbS₂, rev-vdW-DF2) relaxed the minima and paths, which the learned potential PET-MAD-S 1.6 proposed, and the other functionals are single points at its structures. Energies are static, with no zero-point terms. This kind missed its only measured barrier: r²SCAN+rVV10 gives 4.2 eV for H through flat graphene, four times the 1.0 eV that one lab infers for it (Sun et al., arXiv:1912.09220), perhaps of another process. H's binding to graphene is within 3% of a value inferred from its lifetime on graphite, and Si's bond in graphene's vacancy within 4% of its imaged length. Six of seven observed sites or moments are right. The exception is H on h-BN, which is seen on B in a thin film, and here rests unbonded. Nothing is checked for the chalcogenides, or for a barrier at a defect. The search can miss a lower path or minimum. Two random cases that were searched again, harder and from another seed, gave the same within 1 meV, which is too few to say how often. The cell's size is still untested for atoms. The other functionals are at the main one's lattice constant, so part of their spread is strain. In graphene and h-BN, RPBE gains about 0.8 eV for each Å by which the sheet's bonds lengthen in all, which can be most of a low barrier, and rev-vdW-DF2 a third of that. "], "members": [{"member": "O in place of one S of the upper face", "note": "In r²SCAN+rVV10 the top lies 5.8 eV over the free atom, so a landed atom leaves the sheet more easily than it passes, unless leaving has as high a barrier, which wasn't calculated.", "r²SCAN+rVV10": 7.28, "HSE06+D3(BJ)": 6.45, "rev-vdW-DF2": 6.84, "RPBE+D3(0)": 7.43}, {"member": "no defect", "note": "In r²SCAN+rVV10 the top lies 5.4 eV over the free atom, so a landed atom leaves the sheet more easily than it passes, unless leaving has as high a barrier, which wasn't calculated. At the top of the path the guest has pulled one of the sheet's atoms from its place.", "r²SCAN+rVV10": 6.95, "HSE06+D3(BJ)": 6.87, "rev-vdW-DF2": 6.61, "RPBE+D3(0)": 6.68}, {"member": "one S vacancy in the upper face", "note": "In r²SCAN+rVV10 the top lies 2.4 eV over the free atom, so a landed atom leaves the sheet more easily than it passes, unless leaving has as high a barrier, which wasn't calculated. At the top of the path the guest has pulled one of the sheet's atoms from its place.", "r²SCAN+rVV10": 7.67, "HSE06+D3(BJ)": 7.62, "rev-vdW-DF2": 7.53, "RPBE+D3(0)": 7.39}, {"member": "two S vacancies, one in each face and as close as they can be", "note": "In r²SCAN+rVV10 the top lies 1.5 eV under the free atom, so the barrier and any rate are only those of moving between two bound sites, and not of getting free. In r²SCAN+rVV10 the cell's moment is 0 μB at the upper landing and 2 at the top, so the barrier assumes that the spin changes freely on the way.", "r²SCAN+rVV10": 3.6, "HSE06+D3(BJ)": 3.27, "rev-vdW-DF2": 3.76, "RPBE+D3(0)": 3.71}], "agreement": {"margin": 0.1, "all methods": {"on_each_member's_sign": {"agree": 4, "disagree": 0}, "on_each_pair's_order": {"agree": 4, "disagree": 1, "too_close_to_tell": 1}}, "HSE06+D3(BJ) against r²SCAN+rVV10": {"on_each_member's_sign": {"agree": 4, "disagree": 0}, "on_each_pair's_order": {"agree": 5, "disagree": 1}, "mean_difference": -0.323, "mean_absolute_difference_as_percent_of_the_mean_size": 5.1, "mean_absolute_difference_in_changes_between_members_as_percent_of_their_mean_size": 20.7}, "rev-vdW-DF2 against r²SCAN+rVV10": {"on_each_member's_sign": {"agree": 4, "disagree": 0}, "on_each_pair's_order": {"agree": 6, "disagree": 0}, "mean_difference": -0.19, "mean_absolute_difference_as_percent_of_the_mean_size": 4.2, "mean_absolute_difference_in_changes_between_members_as_percent_of_their_mean_size": 15.9}, "RPBE+D3(0) against r²SCAN+rVV10": {"on_each_member's_sign": {"agree": 4, "disagree": 0}, "on_each_pair's_order": {"agree": 5, "disagree": 0, "too_close_to_tell": 1}, "mean_difference": -0.0725, "mean_absolute_difference_as_percent_of_the_mean_size": 3.2, "mean_absolute_difference_in_changes_between_members_as_percent_of_their_mean_size": 13.3}}}, {"quantity": "the atom's binding energy in the deepest minimum that was found at the opening with the sheet's atoms in their places, from the free atom (positive where it binds), in eV", "methods_and_checks": ["Plane-wave PAW DFT in VASP 6.6.1, on a neutral, free-standing sheet. r²SCAN+rVV10 (in TaS₂ and NbS₂, rev-vdW-DF2) relaxed the minima and paths, which the learned potential PET-MAD-S 1.6 proposed, and the other functionals are single points at its structures. Energies are static, with no zero-point terms. This kind missed its only measured barrier: r²SCAN+rVV10 gives 4.2 eV for H through flat graphene, four times the 1.0 eV that one lab infers for it (Sun et al., arXiv:1912.09220), perhaps of another process. H's binding to graphene is within 3% of a value inferred from its lifetime on graphite, and Si's bond in graphene's vacancy within 4% of its imaged length. Six of seven observed sites or moments are right. The exception is H on h-BN, which is seen on B in a thin film, and here rests unbonded. Nothing is checked for the chalcogenides, or for a barrier at a defect. The search can miss a lower path or minimum. Two random cases that were searched again, harder and from another seed, gave the same within 1 meV, which is too few to say how often. The cell's size is still untested for atoms. The other functionals are at the main one's lattice constant, so part of their spread is strain. In graphene and h-BN, RPBE gains about 0.8 eV for each Å by which the sheet's bonds lengthen in all, which can be most of a low barrier, and rev-vdW-DF2 a third of that. "], "members": [{"member": "O in place of one S of the upper face", "r²SCAN+rVV10": 1.49, "HSE06+D3(BJ)": 1.58, "rev-vdW-DF2": 1.62, "RPBE+D3(0)": 1.49}, {"member": "no defect", "note": "At the top of the path the guest has pulled one of the sheet's atoms from its place.", "r²SCAN+rVV10": 1.51, "HSE06+D3(BJ)": 1.61, "rev-vdW-DF2": 1.65, "RPBE+D3(0)": 1.52}, {"member": "one S vacancy in the upper face", "note": "At the top of the path the guest has pulled one of the sheet's atoms from its place.", "r²SCAN+rVV10": 5.29, "HSE06+D3(BJ)": 5.85, "rev-vdW-DF2": 5.35, "RPBE+D3(0)": 4.93}, {"member": "two S vacancies, one in each face and as close as they can be", "r²SCAN+rVV10": 5.13, "HSE06+D3(BJ)": 5.7, "rev-vdW-DF2": 5.19, "RPBE+D3(0)": 4.76}], "agreement": {"margin": 0.1, "all methods": {"on_each_member's_sign": {"agree": 4, "disagree": 0}, "on_each_pair's_order": {"agree": 5, "disagree": 0, "too_close_to_tell": 1}}, "HSE06+D3(BJ) against r²SCAN+rVV10": {"on_each_member's_sign": {"agree": 4, "disagree": 0}, "on_each_pair's_order": {"agree": 5, "disagree": 0, "too_close_to_tell": 1}, "mean_difference": 0.33, "mean_absolute_difference_as_percent_of_the_mean_size": 9.8, "mean_absolute_difference_in_changes_between_members_as_percent_of_their_mean_size": 12.6}, "rev-vdW-DF2 against r²SCAN+rVV10": {"on_each_member's_sign": {"agree": 4, "disagree": 0}, "on_each_pair's_order": {"agree": 5, "disagree": 0, "too_close_to_tell": 1}, "mean_difference": 0.0975, "mean_absolute_difference_as_percent_of_the_mean_size": 2.9, "mean_absolute_difference_in_changes_between_members_as_percent_of_their_mean_size": 2.1}, "RPBE+D3(0) against r²SCAN+rVV10": {"on_each_member's_sign": {"agree": 4, "disagree": 0}, "on_each_pair's_order": {"agree": 5, "disagree": 0, "too_close_to_tell": 1}, "mean_difference": -0.18, "mean_absolute_difference_as_percent_of_the_mean_size": 5.5, "mean_absolute_difference_in_changes_between_members_as_percent_of_their_mean_size": 10.0}}}]}